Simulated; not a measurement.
{"formula": "Nd2Mn3Sb4S12", "space_group": "P-1", "property": "magnetic ground state among collinear orders", "method": {"name": "r²SCAN", "program": "our DFT code", "known_error": "On insulators without a U in our tests, it told rightly whether a magnet has a net moment or is an antiferromagnet in 124 of 135, missed measured ordered moments by 0.4 μB on average, and gave an order to 9 of 22 that really have none. Its competing phases and elements may have used one too. Put on one zero, their energies agreed within 0.13 meV per atom in nine of ten, but about one magnetic run in fifty ended in another state."}, "notes": ["The moments are spins alone, and a site's is that within a sphere whose radius is about 0.4 of its atom's shortest bond.", "A label such as Mn1 counts that element's sites, in the structure's order.", "The values with spin–orbit coupling rest on a further run, with no atom moved and the spins started along c. All the others leave it out. That run, and the one without it on the same k-points, are VASP's in r²SCAN, since our DFT code can't add it with our PAW files that hold 4f electrons in the core. VASP's hold them there too.", "Nd is calculated as trivalent, with its 4f electrons held in the core, so their moment and levels are left out. Its PAW file is pslibrary's, regenerated with an added f projector that was set by agreement with VASP.", "The ground state's values with spin–orbit coupling are our DFT code's without it, plus the changes that VASP finds in r²SCAN, since our DFT code can't add it with our PAW files that hold 4f electrons in the core."], "caution": "Some of these results are doubtful; see the notes after them.", "values": {"magnetic_order_without_4f_moments": "antiferromagnetic", "kind_of_order_is_decided_in_this_method": true, "net_moment_without_4f_moments_μB_per_formula_unit": 0.0, "site_moments_without_4f_moments_μB": {"Mn1": [4.25, -4.25], "Mn2": [4.23, -4.23]}, "with_spin_orbit": {"sizes_of_spin_moments_without_4f_moments_μB": {"Mn": 4.24}, "net_spin_moment_without_4f_moments_μB_per_formula_unit": 0.07}, "without_it_on_the_same_k_points": {"sizes_of_spin_moments_without_4f_moments_μB": {"Mn": 4.24}, "net_spin_moment_without_4f_moments_μB_per_formula_unit": 0.0}, "list_of_orders": [{"order": "the ground state's order (spins opposed in half of the Mn2–Mn2 pairs at 3.51 Å, all of the Mn1–Mn2 pairs at 4.58 Å and half of the Mn1–Mn1 pairs at 10.23 Å)", "energy_meV_per_magnetic_atom": -29}, {"order": "spins opposed in all of the Mn2–Mn2 pairs at 3.51 Å, all of the Mn1–Mn2 pairs at 4.58 Å and all of the Mn1–Mn1 pairs at 10.23 Å", "energy_meV_per_magnetic_atom": -24}, {"order": "spins opposed in all of the Mn2–Mn2 pairs at 3.51 Å, all of the Mn1–Mn2 pairs at 4.58 Å and none of the Mn1–Mn1 pairs at 10.23 Å", "energy_meV_per_magnetic_atom": -24}, {"order": "parallel spins", "energy_meV_per_magnetic_atom": 0}]}, "structure": {"cell": {"a": 3.906, "b": 10.227, "c": 12.167, "alpha": 93.58, "beta": 98.3, "gamma": 100.84}, "sites": [["Nd", "2i", 0.1168, 0.3446, 0.8614], ["Mn", "1a", 0, 0, 0], ["Mn", "2i", 0.2267, 0.9947, 0.3827], ["Sb", "2i", 0.273, 0.7365, 0.82], ["Sb", "2i", 0.4855, 0.6652, 0.4488], ["S", "2i", 0.0912, 0.4717, 0.6505], ["S", "2i", 0.1369, 0.0849, 0.1966], ["S", "2i", 0.1856, 0.8626, 0.5441], ["S", "2i", 0.265, 0.4405, 0.103], ["S", "2i", 0.4148, 0.821, 0.0231], ["S", "2i", 0.4834, 0.1956, 0.7101]], "relaxed_in": "r²SCAN", "starting_structure": "a measured one from the Crystallography Open Database"}, "ground_state": {"method": "r²SCAN", "program": "our DFT code", "energy_above_hull_meV_per_atom": 10}, "notes_on_the_results": {"notes": ["By their coarse meshes of k-points, the list's energies can be several meV off.", "The crystal's relaxation began in space group C2/m with 21 atoms in the primitive cell, and didn't keep that symmetry.", "Spins are opposed in all of the Mn2–Mn2 pairs at 3.29 Å and in none at 3.58 Å. The spins form alternating (102) layers, 3.0 Å apart.", "This is the lowest state found from 11 collinear starts. The list's distances and energies, per Mn, are from rougher runs with fewer k-points, on the structure relaxed from parallel spins. With the two compared states relaxed and with the full k-points, this state lies 38 meV per Mn below parallel spins. The list leaves out further states, from −18.8 up.", "Without a U, the gap in r²SCAN of a compound with moments on an open d shell can be several times too narrow."]}}